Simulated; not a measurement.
{"formula": "Al2CTe", "space_group": "I-42d", "property": "elastic stiffness", "method": {"name": "r²SCAN, from the stresses under strains of about 1% with the atoms relaxed, at 0 K", "program": "dft", "known_error": "In our tests of r²SCAN on semiconductors and insulators without moments, the bulk modulus was typically 6% from the measured one (167 crystals), and the shear modulus 4%, mostly too high (57)."}, "notes": ["The constants are the independent ones, in Voigt's notation, with x along a and y in the plane of a and b.", "The first three moduli are a polycrystal's, as Hill's means of Reuss's and Voigt's bounds, and they give the sound speeds and the Debye temperature. The hydrostatic bulk modulus is a single crystal's, in the limit of zero pressure. The minimum conductivity is Cahill's estimate of what vibrations alone would carry in the same solid fully disordered, at high temperature, and isn't the crystal's.", "An elastically stable crystal can still have unstable vibrations.", "The values leave out spin–orbit coupling.", "The remaining notes are on the crystal's structure and ground state.", "With spin–orbit coupling a gap in r²SCAN is usually too narrow, so it needn't be nearer the real one than the gap without."], "caution": "The crystal's structure or ground state is in some doubt; see the notes after the results.", "values": {"bulk_modulus_GPa": 96.0, "shear_modulus_GPa": 59.5, "young_modulus_GPa": 148, "poisson_ratio": 0.24, "elastically_stable": true, "elastic_constants_GPa": {"C11": 160, "C12": 54.2, "C13": 75.6, "C33": 135, "C44": 86.8, "C66": 63.9}, "density_g_per_cm3": 4.31, "hydrostatic_bulk_modulus_GPa": 96.0, "bulk_modulus_bounds_GPa": [96.0, 96.0], "shear_modulus_bounds_GPa": [55.0, 64.0], "universal_anisotropy_index": 0.82, "bulk_over_shear_modulus": 1.61, "young_moduli_along_x_y_z_GPa": [116, 116, 81.1], "linear_compressibilities_along_x_y_z_per_TPa": [3.4, 3.4, 3.61], "longitudinal_sound_speed_km_per_s": 6.38, "transverse_sound_speed_km_per_s": 3.72, "mean_sound_speed_km_per_s": 4.12, "debye_temperature_K": 463, "minimum_lattice_thermal_conductivity_W_per_m_K": 1.1}, "structure": {"cell": {"a": 5.453, "c": 10.042}, "sites": [["Al", "8d", 0.1352, 0.25, 0.125], ["C", "4a", 0, 0, 0], ["Te", "4b", 0, 0, 0.5]], "relaxed_in": "r²SCAN", "starting_structure": "a calculated one from the Alexandria database"}, "ground_state": {"method": "r²SCAN", "program": "dft", "energy_above_hull_meV_per_atom": 103, "magnetic_order": "none"}, "notes_on_the_results": {"notes": ["The remaining notes are on the crystal's structure and ground state.", "Without spin–orbit coupling, a narrow gap in r²SCAN of a compound of Sb, Te, Hg or Tl can be too wide as well as too narrow."]}, "run_times": {"this_property": ["r²SCAN relaxation in a fixed cell for the elastic constants, 4 runs (8 atoms, 147 k-points): from 16 s (4 steps) to 31 s (5 steps) on 4 vCPUs, summing to 93 s."]}}